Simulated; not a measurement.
{"formula": "Hf2ZnGa", "space_group": "P4/mmm", "property": "electric field gradients and quadrupole couplings", "method": {"name": "r²SCAN", "program": "dft", "known_error": "In our tests on 74 crystals, 83 quadrupole couplings of various elements lay typically 10% from the measured ones, and within 25% four times in five, though small ones can be far off."}, "notes": ["The gradients are for atoms at rest. Vzz is the tensor's principal value of largest size. A coupling is the size of eQVzz/h, for the isotope's tabulated quadrupole moment Q (Stone, IAEA, INDC(NDS)-0833, 2021).", "Spin–orbit coupling is left out, which can move the gradients at and beside Hf. In our tests it moved some heavy elements' by next to nothing, and Bi's in Bi₂Se₃ by over half."], "caution": "Some of these results are doubtful; see the notes after them.", "structure": {"cell": {"a": 4.287, "c": 3.885}, "sites": [["Hf", "2e", 0, 0.5, 0.5], ["Zn", "1a", 0, 0, 0], ["Ga", "1c", 0.5, 0.5, 0]], "relaxed_in": "r²SCAN", "starting_structure": "a calculated one from the Alexandria database"}, "values": {"sites": {"Hf": {"Vzz_1e21_V_per_m2": 12.4, "asymmetry": 0.45, "isotope": "177Hf", "quadrupole_coupling_size_MHz": 1013, "highest_NQR_line_MHz": 213}, "Zn": {"Vzz_1e21_V_per_m2": -4.67, "asymmetry": 0.0, "isotope": "67Zn", "quadrupole_coupling_size_MHz": 13.8, "highest_NQR_line_MHz": 4.13}, "Ga": {"Vzz_1e21_V_per_m2": -5.8, "asymmetry": 0.0, "Vzz_axis": "along c", "isotope": "69Ga", "quadrupole_coupling_size_MHz": 24.0, "highest_NQR_line_MHz": 12.0}}}, "ground_state": {"method": "r²SCAN", "program": "dft", "energy_above_hull_meV_per_atom": 101, "magnetic_order": "none"}, "notes_on_the_results": {"notes": ["By Löwdin's projections, Ga's p orbital along the axis of Vzz holds 0.91 electrons, and the two across it 0.93 each on average. These counts move charge from anions to cations, so they compare only between sites with like neighbours, and to about 0.03 electron. In our tests an imbalance of under 0.2 electron followed the gradient poorly.", "At Hf and Zn, a coarser mesh of k-points may change the gradient by up to a quarter, or by 0.04 × 10²¹ V/m² where it is small."]}, "run_times": {"this_property": ["r²SCAN single point with electric field gradients (4 atoms, 13,520 k-points): 27 s on 16 vCPUs (Intel Xeon).", "r²SCAN single point with electric field gradients (4 atoms, 5,488 k-points): 76 s on 4 vCPUs (Intel Xeon).", "r²SCAN single point (4 atoms, 2,904 k-points): 45 s on 4 vCPUs (Intel Xeon).", "Together these used 15 vCPU-minutes."]}}